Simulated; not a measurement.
{"formula": "CrMn2CoN", "space_group": "P4/mmm", "property": "orbital make-up of the electronic states", "method": {"name": "r²SCAN, with Löwdin's projections of the states", "program": "our DFT code", "known_error": "In our tests on 61 crystals, our DFT code and VASP agreed within 0.05 eV on a centre and 1 point on a share nine times in ten, but another choice of orbitals often changes a share by 10 to 60% of itself, and typically moves a centre by 0.1 eV, or by 0.3 for an early metal's d and 0.7 for a metal's p."}, "notes": ["Our DFT code projects the states on free atoms' orbitals, made orthogonal by Löwdin's method, and our own script averages over energy, so counts and shares are approximate.", "A shell's centre is the mean energy of the middle 80% of its filled states, over all its element's atoms, and its marks are the means around their 10% and 90% points. Its count includes its share of the bonds, so a formally empty shell has one too.", "What a shell has below the lowest energy that is counted, as in the 2s bands of N, O and F, is left out, so its count can be short.", "Energies are from the Fermi level, and states are counted down to −12 eV. A shell may have gaps between its marks, so its centre is a mean and needn't be a level. Weight in a distant band can pull a mark far out, and the centre too.", "Densities of states are of both spins, and are converged to about 5%, except beside narrow peaks and in dips. Those at the Fermi level are averaged over about 0.1 eV, so beside a steep edge they take in its tail.", "The rest of the states lies in shells that aren't named, such as most elements' outer s, or in no orbital, as between the atoms. Most metals' empty p shells aren't projected on, so their neighbours' counts and shares take in part of that weight.", "The remaining notes are on the crystal's structure and ground state.", "r²SCAN can give a metal moments that are too large, or that the real one lacks, and can choose the wrong order.", "r²SCAN's large moments on Mn made several metals' volumes over 5% too large in our tests."], "structure": {"cell": {"a": 3.951, "c": 3.882}, "sites": [["Cr", "1a", 0, 0, 0], ["Mn", "2e", 0, 0.5, 0.5], ["Co", "1c", 0.5, 0.5, 0], ["N", "1b", 0, 0, 0.5]], "relaxed_in": "r²SCAN", "starting_structure": "a calculated one from the Alexandria database"}, "values": {"filled_shells": {"Cr 3d": {"electrons_per_atom": 4.8, "centre_eV": -2.59, "lower_mark_eV": -5.7, "upper_mark_eV": -0.7}, "Mn 3d": {"electrons_per_atom": 5.5, "centre_eV": -3.02, "lower_mark_eV": -5.5, "upper_mark_eV": -1.2}, "Co 3d": {"electrons_per_atom": 7.7, "centre_eV": -2.54, "lower_mark_eV": -4.1, "upper_mark_eV": -1.1}, "N 2p": {"electrons_per_atom": 4.4, "centre_eV": -6.11, "lower_mark_eV": -7.6, "upper_mark_eV": -2.4}}, "states_at_the_fermi_level_per_eV_per_atom": 0.5, "mean_states_per_eV_per_atom_in_ranges_from_the_fermi_level": {"−1.5 to 0 eV": 0.69, "−0.3 to 0 eV": 0.41, "0 to 0.3 eV": 0.48, "0 to 1.5 eV": 0.78}, "shares_at_the_fermi_level_percent": {"Mn 3d": 34, "Co 3d": 25, "Cr 3d": 22, "N 2p": 3, "the rest": 16}, "states_at_the_fermi_level_per_eV_per_atom_of_its_element": {"Cr 3d": 0.55, "Mn 3d": 0.42, "Co 3d": 0.62, "N 2p": 0.063}}, "ground_state": {"method": "r²SCAN", "program": "our DFT code", "energy_above_hull_meV_per_atom": 223, "magnetic_order": "ferrimagnetic"}, "notes_on_the_results": {"notes": ["Within 1.5 eV of the Fermi level the density of states, per eV and atom and averaged over about 0.1 eV, is highest (1.24) at the lower end of that range. Within 1.5 eV of the Fermi level it is lowest (0.38) at −0.20 eV."]}, "run_times": {"this_property": ["Our DFT code, r²SCAN single point with density of states, 2 runs (5 atoms, 17×17×17 k-mesh for the density of states, spin-polarised): 11 s (9×9×9 k-mesh) and 49 s (14×14×14 k-mesh) on 16 vCPUs."]}}